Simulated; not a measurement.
{"formula": "Sc2ZnSb", "space_group": "Amm2", "property": "Bader charges", "method": {"name": "r²SCAN, with Bader's analysis of the density", "program": "our DFT code", "known_error": "In our tests on over 100 crystals, our DFT code's and VASP's mean charges of an element differed by 0.01 e in the median, and by about 0.3 e at most, in perchlorates, where our DFT code's match a calculation with all the electrons."}, "notes": ["A Bader charge is not an oxidation state: in a salt it's usually smaller, and in an alloy it also counts how the atoms share the space.", "Our own script averages the atoms' charges, and gives any maximum of the density on a bond between two like atoms of a non-metal or metalloid to those atoms.", "Electrons between the atoms, as in an electride, count as an atom's unless the density has a maximum there.", "The values leave out spin–orbit coupling."], "values": {"mean_charges_e": {"Sc": 1.46, "Zn": -1.21, "Sb": -1.71}, "mean_basin_volumes_Å3": {"Sc": 13.1, "Zn": 25.7, "Sb": 34.2}}, "structure": {"cell": {"a": 3.99, "b": 4.073, "c": 10.583}, "sites": [["Sc", "2a", 0, 0, 0], ["Sc", "2b", 0.5, 0, 0.2834], ["Zn", "2a", 0, 0, 0.7406], ["Sb", "2b", 0.5, 0, 0.5632]], "relaxed_in": "r²SCAN", "starting_structure": "a calculated one from the Alexandria database"}, "ground_state": {"method": "r²SCAN", "program": "our DFT code", "energy_above_hull_meV_per_atom": 86, "magnetic_order": "none"}, "run_times": {"this_property": ["Our DFT code, r²SCAN single point with Bader charges (4 atoms, 2,600 k-points): 54 s on 4 vCPUs (Intel Xeon)."]}}